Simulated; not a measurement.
{"subject": "A step of wet etching: the Si–Si bond of Si(OSiH₃)₃–SiH₃, attacked in water by F⁻, with 3 further water molecules", "context": "The cluster is a free molecule that stands for one site of silicon under its native oxide, with no lattice to hold it. The etchant is met in ammonium fluoride and buffered HF. Clusters and etchants are crossed systematically, so this needn't be a workable etch, and one step's rate isn't a film's etch rate.", "cluster_smiles": "[SiH3]O[Si:1](O[SiH3])(O[SiH3])[SiH3:2]", "etchant_smiles": "[F-:3]", "numbered_atoms": "1 is the centre, 2 leaves it, and 3 or an atom like it attacks. Protons on N, O, S and halogens are free to move, so the names are of the starting forms.", "total_charge": -1, "method": {"search": "A learned potential (OrbMol-v2), with a correction for the solvent that we fitted to DFT, searched at random for the complexes, intermediates and saddles, with protons passing directly or by way of the other molecules. It kept only paths on which the named etchant breaks the named bond, though a water may bind the centre too, and which leave the cluster's other bonds whole. So an attack by another of the molecules, on another bond or on a capping group may be faster. Most of that search ran on a quicker network that we taught to copy the potential, which then refined the lowest. All structures are closed shells, so no path by way of radicals, or of the solid's own electrons and holes, was searched.", "structures_and_vibrations": "B3LYP-D4 in PySCF, in a C-PCM continuum of water with SMD's radii (but at least 2 Å for metals), then converged the lowest candidates, followed each saddle downhill to both its ends by relaxations in short steps, and gave the vibrations, by differences of its forces. Its basis is def2-SVP on H to F, and def2-TZVP on heavier atoms without the main groups' f functions, with diffuse functions on N, chalcogens and halogens. Every structure, vibration and energy here is from DFT or beyond. ", "energies": "Final energies are single points by PySCF, in the def2-TZVPD basis with density fitting, in SMD's continuum of water at 25 °C, with SMD18's radii for Br and I and at least 2 Å for each metal. Elements past Kr have def2's scalar-relativistic core potentials, and there is no other relativity, no spin–orbit coupling and no counterpoise correction. The second continuum is C-PCM, with 1.2 times the van der Waals radii (1.32 Å for H, and at least 2.4 Å for metals) and no surface tensions. The values in a vacuum are on the same structures. There most ions with two or more negative charges don't bind their last electrons, which only the basis holds in. CCSD(T) is a composite estimate of its basis limit in a vacuum, with ωB97M-V's solvation energy added: Hartree–Fock in quadruple zeta, MP2's correlation extrapolated from triple and quadruple zeta (both by PySCF), and Psi4's DLPNO-CCSD(T) less its local MP2 in triple zeta, with its normal cut-offs, but for a tight one on pairs and looser ones on triples. The bases are jun-cc-pV(n+d)Z for H, B to F and Al to Cl, cc-pwCVnZ for the d block, and aug-cc-pwCVnZ less its highest diffuse shell for the heavier p block, with core potentials from Cu on. The d block's outer cores and the heavier p block's d shells are correlated, and other cores are frozen. On 14 small reactions of ours, the local approximation was 0.014 eV (0.6% of their mean size) from canonical CCSD(T) on average, and at most 0.04 eV (3%), and bound every complex a little too weakly.", "charges_and_bond_orders": "Charges, Wiberg's bond orders (both in intrinsic atomic orbitals) and frontier levels are ωB97M-V's in SMD. Atoms are numbered by their lines in that point's own structure, and angles are in degrees.", "free_energies": "A free energy adds to each method's energy the zero-point and thermal terms of a rigid rotor and harmonic oscillator, with Grimme's free-rotor entropy for soft modes, at 1 mol/L. Each state is the lowest arrangement that was found for it, with no symmetry number or entropy of conformers, so values are for one bond. Changes of conformer and of hydrogen bonds, the moves of protons away from an intermediate's centre or within the reactants' and products' complexes, and a metal's uptake of water are all taken to be fast.", "barriers_and_rates": "The barrier is the largest rise in free energy along the path, from the separate reactants, their complex, or any intermediate that is reached before that rise's top. B3LYP-D4, with estimated thermal terms, judges which minima off the path are so reached. But where such a minimum seemed deep enough to raise the barrier, and its way in lay within about 30 kJ/mol of that top, ωB97M-V at 25 °C settles it for all methods. Every method's barrier is along the path that is lowest by ωB97M-V, which needn't be its own lowest. Rates are Eyring's, with no tunnelling or recrossing. The continuum is that of pure water at 25 °C at every temperature, which is a rough stand-in for a hot or concentrated bath, and its own entropy is counted in the energy. Bringing molecules together costs a gas's entropy here, so a barrier from the separate reactants probably grows too fast with temperature, by roughly 15 kJ/mol in 100 K, and these rates give no reliable activation energy."}, "known_errors": "These calculations missed their check against measurements, in every method. On 31 measured rates of molecules in water, ωB97M-V's barriers are 13 kJ/mol (17%) off on average, which is over a hundredfold in rate. It orders 49 of 53 clearly different pairs of molecules' rates rightly, but its differences are about as far off as the measured ones are large. Against 19 etch rates of Si, Ge and their compounds, each taken as one site's barrier, it's 27 kJ/mol (30%) off, and orders only 16 of 21 clear pairs rightly, so it doesn't predict selectivities. Its 22 activation energies are 30 kJ/mol (51%) too low on average. No molecule tested an oxidation, fluoride's attack on Si, or any bond of Si or Ge but Si–O, and nothing tested HfO₂, ZrO₂, a low-k film or any III–V compound but AlN. For Si–Si and Si–H bonds, ωB97M-V's barriers are 4 kJ/mol (5%) off on average against five etch rates of silicon, in baths with no oxidant. In our own tests, three new searches in place of the one, with an earlier and less thorough way of following them up, moved 102 barriers by 4 kJ/mol (6%) on average, 13 of them by over 10, and by at most 26. Converging and vibrating the structures again in a triple-zeta basis on every atom moved 21 smaller cases' barriers by 1.2 kJ/mol (1.4%) on average, and by at most 4. The forces leave out the grid's response. Adding it, on a finer grid, moved 34 structures' free energies by 0.3 kJ/mol on average (0.4% of a typical barrier), and by at most 3.", "separate_reactants": {"about": "The zero of every level is the cluster alone at 1 mol/L, and the etchant together with its waters at 1 mol/L, each in the continuum.", "cluster": {"centre": "Si3", "centre's_charge": 1.52, "centre's_neighbours": [{"atoms": "Si3–Si4", "group": "SiH₃, which leaves", "length_ang": 2.328, "bond_order": 0.92, "charge": 0.35}, {"atoms": "Si3–O2", "group": "O(Si)", "length_ang": 1.635, "bond_order": 0.73, "charge": -1.01, "hydrogen_bonds_accepted": 0, "angle_from_the_leaving_atom": 110}, {"atoms": "Si3–O5", "group": "O(Si)", "length_ang": 1.635, "bond_order": 0.73, "charge": -1.01, "hydrogen_bonds_accepted": 0, "angle_from_the_leaving_atom": 110}, {"atoms": "Si3–O7", "group": "O(Si)", "length_ang": 1.635, "bond_order": 0.73, "charge": -1.01, "hydrogen_bonds_accepted": 0, "angle_from_the_leaving_atom": 110}], "highest_filled_eV": -10.285, "lowest_empty_eV": 0.799, "imaginary_modes_counted_as_real_per_cm": ["11i"]}, "etchant_with_its_waters": {"molecules": "F⁻ + 3 H₂O", "highest_filled_eV": -11.043, "imaginary_modes_counted_as_real_per_cm": ["44i"]}}, "mechanism": "associative: the centre takes a new group, and the bond breaks afterwards", "lowest_path_found": [{"point": "saddle 1", "what": "Between the two ends of its descents, Si3–F9 forms.", "unstable_mode_per_cm": "76i", "that_mode_mostly_changes": ["Si3–F9"], "free_energy_at_25_C_kJ_per_mol": {"ωB97M-V": 38.4, "PBE0-D3(BJ)": 49.0, "r²SCAN-D4": 37.0, "LC-ωPBE-D3(BJ)": 50.4, "ωB97M-V in C-PCM": 37.2}, "energy_without_thermal_terms_by_ωB97M-V_kJ_per_mol": -41.8, "centre": "Si3", "centre's_charge": 1.5, "centre's_neighbours": [{"atoms": "Si3–Si8", "group": "SiH₃, which leaves", "length_ang": 2.323, "bond_order": 0.9, "charge": 0.34}, {"atoms": "Si3–O2", "group": "O(Si)", "length_ang": 1.652, "bond_order": 0.71, "charge": -1.0, "hydrogen_bonds_accepted": 0, "angle_from_the_leaving_atom": 119}, {"atoms": "Si3–O4", "group": "O(Si)", "length_ang": 1.69, "bond_order": 0.63, "charge": -1.03, "hydrogen_bonds_accepted": 0, "angle_from_the_leaving_atom": 103}, {"atoms": "Si3–O6", "group": "O(Si)", "length_ang": 1.653, "bond_order": 0.7, "charge": -1.01, "hydrogen_bonds_accepted": 0, "angle_from_the_leaving_atom": 117}, {"atoms": "Si3–F9", "group": "F", "length_ang": 2.23, "bond_order": 0.18, "charge": -0.64, "hydrogen_bonds_accepted": 2, "angle_from_the_leaving_atom": 74}]}, {"point": "intermediate 1", "what": "an adduct", "molecules": "Si₅H₁₂O₃F⁻ + 3 H₂O", "free_energy_at_25_C_kJ_per_mol": {"ωB97M-V": 28.0, "PBE0-D3(BJ)": 37.6, "r²SCAN-D4": 27.3, "LC-ωPBE-D3(BJ)": 38.0, "ωB97M-V in C-PCM": 25.0}, "energy_without_thermal_terms_by_ωB97M-V_kJ_per_mol": -57.6, "centre": "Si3", "centre's_charge": 1.53, "centre's_neighbours": [{"atoms": "Si3–Si8", "group": "SiH₃, which leaves", "length_ang": 2.35, "bond_order": 0.88, "charge": 0.28}, {"atoms": "Si3–O2", "group": "O(Si)", "length_ang": 1.676, "bond_order": 0.67, "charge": -1.0, "hydrogen_bonds_accepted": 0, "angle_from_the_leaving_atom": 121}, {"atoms": "Si3–O4", "group": "O(Si)", "length_ang": 1.69, "bond_order": 0.65, "charge": -0.99, "hydrogen_bonds_accepted": 1, "angle_from_the_leaving_atom": 123}, {"atoms": "Si3–O6", "group": "O(Si)", "length_ang": 1.788, "bond_order": 0.5, "charge": -1.01, "hydrogen_bonds_accepted": 1, "angle_from_the_leaving_atom": 94}, {"atoms": "Si3–F9", "group": "F", "length_ang": 1.768, "bond_order": 0.44, "charge": -0.65, "hydrogen_bonds_accepted": 0, "angle_from_the_leaving_atom": 85}]}, {"point": "saddle 2", "what": "Between the two ends of its descents, Si3–Si8 breaks.", "unstable_mode_per_cm": "113i", "that_mode_mostly_changes": ["Si3–Si8"], "free_energy_at_25_C_kJ_per_mol": {"ωB97M-V": 61.3, "PBE0-D3(BJ)": 74.7, "r²SCAN-D4": 68.0, "LC-ωPBE-D3(BJ)": 83.3, "ωB97M-V in C-PCM": 65.0}, "energy_without_thermal_terms_by_ωB97M-V_kJ_per_mol": 7.7, "centre": "Si3", "centre's_charge": 1.88, "centre's_neighbours": [{"atoms": "Si3–Si8", "group": "SiH₃, which leaves", "length_ang": 3.167, "bond_order": 0.24, "charge": -0.22}, {"atoms": "Si3–O2", "group": "O(Si)", "length_ang": 1.62, "bond_order": 0.74, "charge": -1.0, "hydrogen_bonds_accepted": 0, "angle_from_the_leaving_atom": 82}, {"atoms": "Si3–O4", "group": "O(Si)", "length_ang": 1.621, "bond_order": 0.74, "charge": -1.01, "hydrogen_bonds_accepted": 0, "angle_from_the_leaving_atom": 86}, {"atoms": "Si3–O6", "group": "O(Si)", "length_ang": 1.62, "bond_order": 0.74, "charge": -1.0, "hydrogen_bonds_accepted": 0, "angle_from_the_leaving_atom": 83}, {"atoms": "Si3–F9", "group": "F", "length_ang": 1.682, "bond_order": 0.51, "charge": -0.57, "hydrogen_bonds_accepted": 3, "angle_from_the_leaving_atom": 177}]}, {"point": "intermediate 2", "what": "an intermediate with the bond broken and a new group on the centre", "molecules": "Si₄H₉O₃F + SiH₃⁻ + 3 H₂O", "free_energy_at_25_C_kJ_per_mol": {"ωB97M-V": 41.2, "PBE0-D3(BJ)": 52.4, "r²SCAN-D4": 45.3, "LC-ωPBE-D3(BJ)": 65.8, "ωB97M-V in C-PCM": 40.3}, "energy_without_thermal_terms_by_ωB97M-V_kJ_per_mol": -27.3, "centre": "Si3", "centre's_charge": 2.0, "centre's_neighbours": [{"atoms": "Si3–Si8", "group": "SiH₃, which leaves", "length_ang": 4.106, "bond_order": 0, "charge": -0.29}, {"atoms": "Si3–O2", "group": "O(Si)", "length_ang": 1.601, "bond_order": 0.76, "charge": -1.01, "hydrogen_bonds_accepted": 0, "angle_from_the_leaving_atom": 68}, {"atoms": "Si3–O4", "group": "O(Si)", "length_ang": 1.603, "bond_order": 0.76, "charge": -1.01, "hydrogen_bonds_accepted": 0, "angle_from_the_leaving_atom": 85}, {"atoms": "Si3–O6", "group": "O(Si)", "length_ang": 1.618, "bond_order": 0.73, "charge": -1.0, "hydrogen_bonds_accepted": 1, "angle_from_the_leaving_atom": 69}, {"atoms": "Si3–F9", "group": "F", "length_ang": 1.607, "bond_order": 0.63, "charge": -0.58, "hydrogen_bonds_accepted": 0, "angle_from_the_leaving_atom": 168}], "imaginary_modes_counted_as_real_per_cm": ["4i"]}, {"point": "saddle 3", "what": "Between the two ends of its descents, H28 moves from O11 to Si8.", "unstable_mode_per_cm": "1316i", "that_mode_mostly_changes": ["O11–H28", "Si8–H28"], "free_energy_at_25_C_kJ_per_mol": {"ωB97M-V": 64.8, "PBE0-D3(BJ)": 69.0, "r²SCAN-D4": 52.9, "LC-ωPBE-D3(BJ)": 81.8, "ωB97M-V in C-PCM": 63.1}, "energy_without_thermal_terms_by_ωB97M-V_kJ_per_mol": 11.2, "centre": "Si3", "centre's_charge": 2.0, "centre's_neighbours": [{"atoms": "Si3–Si8", "group": "SiH₃, which leaves", "length_ang": 4.109, "bond_order": 0, "charge": 0.06}, {"atoms": "Si3–O2", "group": "O(Si)", "length_ang": 1.598, "bond_order": 0.76, "charge": -1.01, "hydrogen_bonds_accepted": 0, "angle_from_the_leaving_atom": 66}, {"atoms": "Si3–O4", "group": "O(Si)", "length_ang": 1.606, "bond_order": 0.76, "charge": -1.01, "hydrogen_bonds_accepted": 0, "angle_from_the_leaving_atom": 84}, {"atoms": "Si3–O6", "group": "O(Si)", "length_ang": 1.614, "bond_order": 0.74, "charge": -1.01, "hydrogen_bonds_accepted": 1, "angle_from_the_leaving_atom": 70}, {"atoms": "Si3–F9", "group": "F", "length_ang": 1.607, "bond_order": 0.63, "charge": -0.58, "hydrogen_bonds_accepted": 0, "angle_from_the_leaving_atom": 169}], "other_changing_bonds": [{"atoms": "Si8–H28", "length_ang": 1.799, "bond_order": 0.63}, {"atoms": "O11–H28", "length_ang": 1.316, "bond_order": 0.34}], "other_imaginary_modes_counted_as_real_per_cm": ["10i"]}, {"point": "the products' complex", "molecules": "Si₄H₁₀O₄F⁻ + SiH₄ + 2 H₂O", "free_energy_at_25_C_kJ_per_mol": {"ωB97M-V": -87.4, "PBE0-D3(BJ)": -56.6, "r²SCAN-D4": -80.9, "LC-ωPBE-D3(BJ)": -66.2, "ωB97M-V in C-PCM": -91.9}, "energy_without_thermal_terms_by_ωB97M-V_kJ_per_mol": -167.2, "centre": "Si3", "centre's_charge": 1.88, "centre's_neighbours": [{"atoms": "Si3–Si8", "group": "SiH₄, which leaves", "length_ang": 4.119, "bond_order": 0, "charge": 0.57}, {"atoms": "Si3–O2", "group": "O(Si)", "length_ang": 1.673, "bond_order": 0.66, "charge": -1.0, "hydrogen_bonds_accepted": 0}, {"atoms": "Si3–O4", "group": "O(Si)", "length_ang": 1.745, "bond_order": 0.54, "charge": -1.01, "hydrogen_bonds_accepted": 1}, {"atoms": "Si3–O6", "group": "O(Si)", "length_ang": 1.667, "bond_order": 0.67, "charge": -1.01, "hydrogen_bonds_accepted": 0}, {"atoms": "Si3–F9", "group": "F", "length_ang": 1.775, "bond_order": 0.45, "charge": -0.64, "hydrogen_bonds_accepted": 0}, {"atoms": "Si3–O11", "group": "OH", "length_ang": 1.687, "bond_order": 0.68, "charge": -0.88, "hydrogen_bonds_accepted": 1}]}], "barrier": {"at_25_C_kJ_per_mol": {"ωB97M-V": 64.8, "PBE0-D3(BJ)": 74.7, "r²SCAN-D4": 68.0, "LC-ωPBE-D3(BJ)": 83.3, "ωB97M-V in C-PCM": 65.0}, "range_over_the_methods_kJ_per_mol": 18.5, "that_range_as_percent_of_ωB97M-V's_barrier": 29, "by_ωB97M-V_it_runs": "from the separate reactants to saddle 3", "its_parts_by_ωB97M-V_kJ_per_mol": {"energy_in_a_vacuum": -52.7, "the_continuum": 63.9, "zero_point_energy": -7.4, "thermal_enthalpy": -2.3, "minus_T_times_entropy": 63.3}, "the_same_rise_by_the_structures'_B3LYP-D4_kJ_per_mol": 79.4}, "rates": [{"celsius": 25, "barrier_by_ωB97M-V_kJ_per_mol": 64.8, "log10_of_the_rate_per_second_with_1_mol_per_L_of_etchant": {"ωB97M-V": 1.4, "PBE0-D3(BJ)": -0.3, "r²SCAN-D4": 0.9, "LC-ωPBE-D3(BJ)": -1.8, "ωB97M-V in C-PCM": 1.4}, "log10_of_the_dilute_rate_constant_from_the_separate_reactants_by_ωB97M-V_L_per_mol_s": 1.4}, {"celsius": 80, "barrier_by_ωB97M-V_kJ_per_mol": 75.9, "log10_of_the_rate_per_second_with_1_mol_per_L_of_etchant": {"ωB97M-V": 1.6, "PBE0-D3(BJ)": 0.6, "r²SCAN-D4": 1.5, "LC-ωPBE-D3(BJ)": -0.9, "ωB97M-V in C-PCM": 1.9}}], "no_reactants'_complex": "By ωB97M-V at 25 °C, the lowest that was found lies above both the separate reactants and a saddle or held point that leads on from it, so it's left out, and the path starts from the separate reactants.", "net_reaction": {"about": "That bond's reaction with the neutral reagent, between separate molecules in the continuum with no explicit water, each at 1 mol/L but for water, which is pure. Against eight measured equilibria, ωB97M-V's net reactions are 28 kJ/mol (109%) too favourable for the four in which HF replaces a borate's OH, and 6 (47%) off on average for the rest. Against the NBS tables (Wagman et al., J. Phys. Chem. Ref. Data 11, Suppl. 2, 1982), ωB97M-V in SMD hydrates a lone HF 14 kJ/mol (43%) too weakly, and a water 4 kJ/mol (16%) too strongly, which by itself makes the side with HF too high.", "smiles": "F + [SiH3]O[Si]([SiH3])(O[SiH3])O[SiH3] >> F[Si](O[SiH3])(O[SiH3])O[SiH3] + [SiH4]", "free_energy_at_25_C_kJ_per_mol": {"ωB97M-V": -157.4, "PBE0-D3(BJ)": -135.5, "r²SCAN-D4": -155.5, "LC-ωPBE-D3(BJ)": -140.6, "CCSD(T)": -154.7, "ωB97M-V in C-PCM": -160.0}, "energy_without_thermal_terms_by_ωB97M-V_kJ_per_mol": -151.4}, "starts_in_the_search": 8419, "series": ["Si–SiH₃, with SiH₃ or OSiH₃ on the centre, in which what changes is the number of OSiH₃ groups on the centre", "Si(OSiH₃)₃–SiH₃ with each etchant"], "structures_ang": {"the separate cluster": ["Si -0.172 -2.527 1.183", "O -0.719 -0.987 0.946", "Si -0.663 0.333 -0.017", "Si -2.732 1.400 -0.045", "O -0.246 -0.140 -1.525", "Si 0.985 -0.308 -2.612", "O 0.492 1.341 0.549", "Si 1.853 1.470 1.474", "H -1.317 -3.462 1.093", "H 0.439 -2.609 2.529", "H 0.837 -2.865 0.150", "H -2.665 2.615 -0.897", "H -3.118 1.797 1.334", "H -3.767 0.484 -0.592", "H 2.266 0.104 -1.988", "H 0.702 0.543 -3.791", "H 1.062 -1.728 -3.026", "H 2.901 2.148 0.678", "H 2.318 0.120 1.874", "H 1.544 2.272 2.681"], "saddle 1": ["Si -0.105 -2.381 0.662", "O 0.240 -0.925 1.357", "Si 0.122 0.666 0.929", "O 0.712 1.363 2.352", "Si 1.320 0.831 3.778", "O 1.296 1.142 -0.132", "Si 2.720 1.957 0.005", "Si -1.975 1.640 0.716", "F -0.767 -0.228 -0.910", "O 0.838 -0.567 -2.947", "O -2.937 -1.172 -2.022", "O -1.281 -1.978 -4.167", "H -1.553 -2.566 0.423", "H 0.666 -2.617 -0.580", "H 0.324 -3.396 1.659", "H 0.307 0.052 4.537", "H 2.518 -0.023 3.577", "H 1.708 2.018 4.579", "H 2.491 3.357 0.441", "H 3.355 1.961 -1.333", "H 3.627 1.293 0.973", "H -3.043 0.608 0.807", "H -2.123 2.349 -0.582", "H -2.255 2.639 1.789", "H 1.561 -1.136 -2.646", "H 0.286 -0.409 -2.135", "H -2.152 -0.785 -1.551", "H -3.484 -0.409 -2.261", "H -0.469 -1.536 -3.831", "H -1.950 -1.748 -3.485"], "intermediate 1": ["Si 3.023 2.294 0.055", "O 1.584 1.610 0.450", "Si 0.559 0.500 -0.279", "O 0.877 -1.126 0.055", "Si 0.747 -1.983 1.463", "O -0.571 0.597 1.103", "Si -0.624 1.671 2.341", "Si -1.046 1.184 -1.854", "F 1.649 0.376 -1.665", "O -2.264 -2.814 -1.349", "O 0.445 -2.676 -2.197", "O -2.814 -0.867 0.601", "H 4.098 1.279 -0.083", "H 3.382 3.212 1.165", "H 2.935 3.082 -1.199", "H 1.352 -1.247 2.599", "H -0.654 -2.331 1.789", "H 1.505 -3.240 1.249", "H -0.684 3.077 1.862", "H -1.868 1.395 3.107", "H 0.525 1.538 3.272", "H -0.542 2.377 -2.597", "H -2.376 1.565 -1.300", "H -1.291 0.131 -2.881", "H -2.392 -2.101 -0.684", "H 0.731 -2.094 -1.457", "H -1.335 -2.730 -1.652", "H 0.530 -2.125 -2.989", "H -3.462 -0.235 0.256", "H -2.019 -0.320 0.821"], "saddle 2": ["Si 2.687 -1.262 0.332", "O 1.380 -0.275 0.548", "Si -0.183 -0.058 0.181", "O -1.174 -1.340 0.185", "Si -1.679 -2.632 -0.718", "O -0.606 1.259 -0.662", "Si -1.190 1.792 -2.113", "Si 0.771 -1.092 -2.656", "F -0.633 0.546 1.685", "O 0.649 -0.801 3.913", "O 1.071 2.744 2.615", "O -2.447 2.822 1.728", "H 3.552 -1.075 1.521", "H 2.261 -2.677 0.244", "H 3.434 -0.880 -0.886", "H -2.710 -3.301 0.111", "H -0.573 -3.580 -0.975", "H -2.289 -2.196 -1.993", "H -0.101 1.927 -3.104", "H -1.784 3.124 -1.848", "H -2.234 0.876 -2.625", "H 1.479 -2.427 -2.831", "H -0.140 -1.164 -3.873", "H 1.850 -0.195 -3.244", "H 0.198 -0.338 3.186", "H 1.591 -0.671 3.727", "H 0.469 3.504 2.634", "H 0.503 2.001 2.353", "H -2.303 3.310 0.904", "H -1.848 2.059 1.660"], "intermediate 2": ["Si -1.555 1.204 -1.692", "O -1.382 0.085 -0.489", "Si -0.911 -1.312 0.135", "O -0.347 -2.348 -0.950", "Si 0.512 -2.800 -2.287", "O 0.114 -1.103 1.370", "Si 1.636 -1.511 1.911", "Si 2.260 1.048 -0.975", "F -2.225 -1.983 0.772", "O -3.469 1.337 1.785", "O 0.572 3.060 1.102", "O -0.858 1.354 2.701", "H -2.908 1.037 -2.274", "H -0.533 0.984 -2.738", "H -1.429 2.554 -1.108", "H -0.131 -4.023 -2.819", "H 1.910 -3.094 -1.904", "H 0.466 -1.724 -3.302", "H 2.231 -2.516 1.004", "H 2.462 -0.288 1.963", "H 1.479 -2.077 3.270", "H 1.790 -0.404 -1.040", "H 3.718 0.731 -0.639", "H 2.462 1.225 -2.481", "H -2.532 1.347 2.096", "H -3.468 0.716 1.042", "H -0.052 3.555 0.547", "H 1.077 2.483 0.446", "H -0.346 1.984 2.132", "H -0.540 0.478 2.421"], "saddle 3": ["Si 0.655 -1.149 2.266", "O -0.528 -1.040 1.124", "Si -1.496 -1.412 -0.091", "O -0.870 -2.506 -1.087", "Si 0.440 -3.291 -1.724", "O -1.978 -0.086 -0.875", "Si -2.005 0.680 -2.351", "Si 1.762 0.832 -1.204", "F -2.823 -2.063 0.536", "O 1.964 2.421 3.303", "O 0.498 2.540 1.073", "O -2.118 2.018 1.318", "H 0.717 -2.543 2.765", "H 0.312 -0.229 3.373", "H 1.950 -0.771 1.663", "H 1.617 -3.075 -0.853", "H 0.700 -2.777 -3.086", "H 0.107 -4.732 -1.782", "H -1.542 -0.256 -3.400", "H -3.401 1.095 -2.609", "H -1.125 1.866 -2.284", "H 0.925 -0.318 -1.714", "H 3.078 0.142 -0.925", "H 2.064 1.562 -2.495", "H 1.405 2.456 2.471", "H 1.495 1.809 3.889", "H 0.581 3.443 0.726", "H 1.037 1.816 0.115", "H -1.140 2.216 1.228", "H -2.282 1.353 0.631"], "the products' complex": ["Si 0.967 -1.959 -2.351", "O 0.337 -1.340 -0.966", "Si -0.673 -0.055 -0.611", "O -0.780 -0.540 1.061", "Si -0.633 -2.030 1.719", "O -0.033 1.423 -0.182", "Si 0.450 2.739 -1.038", "Si 3.282 -0.304 0.513", "F -0.600 0.432 -2.317", "O -1.505 1.453 2.749", "O -2.343 -0.221 -0.781", "O -3.851 1.137 1.156", "H 1.922 -1.025 -2.996", "H -0.094 -2.323 -3.324", "H 1.700 -3.193 -1.976", "H 0.777 -2.481 1.824", "H -1.397 -3.056 0.961", "H -1.190 -1.961 3.096", "H 0.984 3.713 -0.053", "H -0.682 3.376 -1.756", "H 1.525 2.423 -2.009", "H 2.991 0.506 -0.691", "H 2.294 -0.015 1.577", "H 3.253 -1.745 0.168", "H -1.021 2.255 2.506", "H 4.640 0.042 1.007", "H -2.652 0.001 -1.672", "H -1.158 0.754 2.138", "H -3.138 1.354 1.793", "H -3.375 0.637 0.455"]}, "run_times": ["search by a learned potential (OrbMol-v2) plus a model of solvation (30 atoms): 891 s on 32 vCPUs (AMD EPYC).", "convergence of saddles, with the descents to their ends, by B3LYP-D4 in C-PCM water, in PySCF, 4 runs (30 atoms): 895 to 1,738 s each on 16 vCPUs (AMD EPYC, Intel Xeon).", "relaxation of the lowest candidates by B3LYP-D4 in C-PCM water, in PySCF, 4 runs (30 atoms): 472 to 634 s each on 16 vCPUs (AMD EPYC).", "vibrations by B3LYP-D4 in C-PCM water, in PySCF, 7 runs (30 atoms): 730 to 1,663 s each on 32 vCPUs (AMD EPYC, Intel Xeon).", "def2-TZVPD single points in PySCF, in four functionals in SMD water, and in ωB97M-V also in C-PCM and a vacuum, 8 runs (30 atoms): 548 to 818 s each on 8 vCPUs (AMD EPYC, Intel Xeon).", "search by a learned potential (OrbMol-v2) plus a model of solvation, 3 runs (10 to 20 atoms): 170 to 221 s each on 16 vCPUs (AMD EPYC, Intel Xeon).", "relaxation of the lowest candidates by B3LYP-D4 in C-PCM water, in PySCF, 2 runs (17 to 20 atoms): 213 to 324 s each on 8 vCPUs (AMD EPYC).", "vibrations by B3LYP-D4 in C-PCM water, in PySCF, 2 runs (17 to 20 atoms): 227 to 345 s each on 16 vCPUs (AMD EPYC).", "relaxation of the lowest candidates by B3LYP-D4 in C-PCM water, in PySCF, 3 runs (2 to 10 atoms): 12 to 149 s each on 4 vCPUs (AMD EPYC, Intel Xeon).", "vibrations by B3LYP-D4 in C-PCM water, in PySCF, 3 runs (2 to 10 atoms): 7 to 75 s each on 4 vCPUs (AMD EPYC, Intel Xeon).", "search by a learned potential (OrbMol-v2) plus a model of solvation, 2 runs (2 to 5 atoms): 11 to 16 s each on 4 vCPUs (AMD EPYC).", "def2-TZVPD single points in PySCF, in four functionals in SMD water, and in ωB97M-V also in C-PCM and a vacuum, 5 runs (2 to 20 atoms): 11 to 338 s each on 4 vCPUs (AMD EPYC, Intel Xeon)."]}